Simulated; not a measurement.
{"formula": "C10H10CuN6O6", "space_group": "P-1", "property": "lattice thermal conductivity", "of": {"temperature_K": 300}, "method": {"name": "the phonons' Boltzmann equation with three-phonon, four-phonon and isotope scattering but none by spins, and wave-like tunnelling between branches, on forces from r²SCAN+rVV10", "program": "The DFT code, phono3py 4.13 and FourPhonon 1.3, with our own scripts for the force constants", "known_error": "In our tests near 300 K, some in PBEsol, crystals that were too anharmonic for this method or had imaginary modes came out at 0.3 to 4 times the measured value."}, "notes": ["The forces are those of the ferromagnetic state that was calculated, at 0 K. Heat that the spins carry is left out, and so is their scattering of phonons. That scattering would lower the lattice's part, above all where the spins are disordered. In our test at 300 K, MnF₂, MnO and MnTe, and NiO and Fe₂O₃ with a U, came out at 0.7 to 1.4 times their measured conductivities, but Cr₂O₃ at 3.4 times.", "An element's sites are numbered in the order in which the structure lists them.", "Wavevectors q are in the reciprocal axes of the conventional cell.", "The remaining notes are on the crystal's structure and ground state.", "Without a U, the gap in r²SCAN+rVV10 of a compound with moments on an open d shell can be several times too narrow.", "r²SCAN+rVV10 can choose the wrong magnetic order, or give one to a crystal that really has none."], "caution": "Some of these results are doubtful; see the notes after them.", "structure": {"cell": {"a": 5.801, "b": 7.088, "c": 9.143, "alpha": 82.81, "beta": 82.81, "gamma": 68.45}, "sites": [["Cu", "1a", 0, 0, 0], ["C", "2i", 0.0056, 0.4301, 0.5678], ["C", "2i", 0.1259, 0.3032, 0.8078], ["C", "2i", 0.1132, 0.824, 0.3067], ["C", "2i", 0.1365, 0.4336, 0.6839], ["C", "2i", 0.2413, 0.9715, 0.304], ["O", "2i", 0.1574, 0.7496, 0.8936], ["O", "2i", 0.4584, 0.8267, 0.9566], ["O", "2i", 0.4597, 0.4386, 0.1657], ["N", "2i", -0.0038, 0.8256, 0.1873], ["N", "2i", 0.1169, 0.6982, 0.4273], ["N", "2i", 0.3942, 0.7094, 0.8944], ["H", "2i", 0.1039, 0.1215, 0.3256], ["H", "2i", 0.2171, 0.2998, 0.9053], ["H", "2i", 0.2391, 0.5341, 0.6796], ["H", "2i", 0.3396, 0.9876, 0.1963], ["H", "2i", 0.37, 0.9222, 0.3901]], "relaxed_in": "r²SCAN+rVV10", "starting_structure": "a measured one from the Crystallography Open Database"}, "values": {"conductivity_W_per_m_K": null}, "ground_state": {"method": "r²SCAN+rVV10", "program": "dft", "energy_above_hull_meV_per_atom": 442, "magnetic_order": "ferromagnetic", "kind_of_order_is_decided_in_this_method": false}, "notes_on_the_results": {"notes": ["Those differ slightly, which adds to the error of any difference between the runs, and can by itself fail a check.", "The conductivity isn't settled, since the calculation gives its phonons a mean width of 63.3% of their frequencies, counting none as over 100%, which is too wide for the method, whose limit is 8%. That width may be the method's error, since the crystal has stiff bonds, with phonons up to 3244 cm⁻¹, and where such bonds swing, as in a molecular ion, this method can overstate four-phonon scattering. Without four-phonon scattering, whose calculated rates are unsure once they are so high, the mean width would be 5.1%. The fitted force constants give no imaginary phonon.", "The mesh of phonons is too coarse for it. Much of the heat would pass by tunnelling between modes, which this method overestimates in a crystal of weakly bound layers, chains or molecules. The solution itself came to 2.59 W/(m K), as a mean over directions. That and the figures below may be far off, and count as no values. In our tests, crystals that were too anharmonic mostly came out at 0.4 to 0.9 times their measured conductivities, but CuI at 4 times. The force constants were fitted to the forces in 142 randomly displaced supercells, with Born charges found by perturbation theory with PBEsol+U, on the crystal as relaxed in that, with a U of 7 eV on Cu.", "By direction, the solution came to 2.64 W/(m K) along a, 2.66 along b and 2.76 along c, and its principal values are 2.27, 2.39 and 3.12. The lowest lies 44° from the normal to a and b. The lowest isn't settled, since much of it is tunnelling between modes, which this method overestimates across weakly bound layers or chains. The middle principal value, 2.39, may be too high, since 98% of it is tunnelling between modes, which this method overestimates across weakly bound chains or molecules.", "The heat capacity is 1.68 MJ/(m³ K). In displacements as large as classical thermal motion's, the cubic forces are 12% of the harmonic ones. The strongest bonds set that figure, which says little of a loosely held atom. Over all the modes, most of which carry little heat, the phonons' widths are on average 63.3% of their frequencies, and would be 5.1% without four-phonon scattering. Four-phonon collisions make 74% of the scattering of those that carry the heat.", "Half of the heat is carried by phonons below 54 cm⁻¹, and nine tenths below 404, in a spectrum that reaches 3244 and whose widest gap runs from 1622 to 3038. Half is carried by free paths of over 0.74 nm, in modes that hold 0.78% of the heat capacity. Half is carried by phonons that are faster than 2.4 km/s, and half by those that live longer than 0.42 ps. These medians follow whichever modes still carry the heat, so more scattering can raise them.", "By frequency, in steps of 50 cm⁻¹ from zero, the shares of the heat are 42, 28, 1, 1, 1, 13, 1, 0 and 9%, with 4% above 450. By branch, counted from the lowest at each wavevector, the first 6 carry 16, 18, 18, 13, 3 and 1%, and the other 93 together 31%.", "These are the 8 modes with the largest shares of the heat on this mesh of 175 wavevectors, each with its number of equivalent wavevectors, its frequency, speed and lifetime, and their joint share: branch 3 at q = (1/7, 1/5, 0), ×2, 54 cm⁻¹, 4.1 km/s, 0.62 ps, 6.6%; branch 3 at q = (1/7, 0, 0), ×2, 30 cm⁻¹, 3.5 km/s, 0.82 ps, 6.0%; branch 2 at q = (1/7, 1/5, 0), ×2, 27 cm⁻¹, 3.0 km/s, 0.83 ps, 4.8%; branch 1 at q = (1/7, 1/5, 1/5), ×2, 18 cm⁻¹, 2.5 km/s, 1.2 ps, 4.3%; branch 4 at q = (1/7, −2/5, 2/5), ×2, 72 cm⁻¹, 4.5 km/s, 0.45 ps, 3.2%; branch 2 at q = (1/7, 1/5, −1/5), ×2, 25 cm⁻¹, 2.3 km/s, 0.99 ps, 2.5%; branch 1 at q = (1/7, 1/5, 2/5), ×2, 25 cm⁻¹, 1.5 km/s, 2.3 ps, 2.2%; branch 2 at q = (0, 1/5, −1/5), ×2, 26 cm⁻¹, 3.1 km/s, 0.46 ps, 2.2%. The modes nearest Γ also stand for the longer waves that the mesh misses, so their shares, and those of the lowest frequencies, depend on the mesh. The four-phonon rates are sampled at random, so the lifetime and share of a mode that is scattered mostly that way can be far off.", "It would be 27% higher without four-phonon scattering, the same with one isotope of each element, and the same by relaxation times. Tunnelling between modes gives 98% of it, or 2.6 W/(m K), which is left out of the shares of the heat above. In grains of 100 nm, whose walls scatter every phonon, it is 2.59 W/(m K), or 100% as much. That includes 2.6 W/(m K) of tunnelling, which was calculated again with the walls' scattering added to the modes' widths. Of the heat in those grains, tunnelling aside, half is carried below 55 cm⁻¹ and nine tenths below 404, and the lowest three branches carry 51%. Tunnelling isn't calculated again for the mean values without four-phonon scattering and with one isotope of each element, but is held at 2.6 W/(m K).", "By the fitted force constants, the lowest optical mode at Γ is 59 cm⁻¹, with 62% of its kinetic energy on O (47% on O3 and 15% on O2), 16% on N and 14% on C; and the lowest mode of the waves that double the cell, at q = (0, 0, 1/2), is 18 cm⁻¹, with 32% of its kinetic energy on O (13% on O2 and 10% on O3), 25% on Cu, 21% on C and 19% on N. Under 40 cm⁻¹ the fit can be off by tens of cm⁻¹, and can hide a weak instability. A mode can be low because its atoms are heavy, so these shares needn't show which atom is held most loosely.", "At 300 K its phonons are strongly damped. Heat then also shifts their frequencies, which is left out, and can change the value by a third or more. The widths and the four-phonon share may be too high, and the conductivity too low, since the crystal has stiff bonds, with phonons up to 3244 cm⁻¹, and where such bonds swing, as in a molecular ion, this method can overstate four-phonon scattering. Hydrogen's zero-point motion is large, and its effect on the force constants is left out. In our test, r²SCAN gave LiH 1.5 times its measured conductivity, and NaH 3 times a pressed pellet's.", "In its harmonic spectrum, by frozen waves, a mode at Γ or on the zone's boundary is too soft, beside the calculation's noise, to be sure of its frequency or that it's real.", "The remaining notes are on the crystal's structure and ground state.", "Its volume ends 11% smaller than in the measured structure from which it began. The calculation leaves out thermal and zero-point expansion.", "The magnetic order is undecided, since the lowest states are too close to rank with confidence."]}, "run_times": {"this_property": ["Drawing of randomly displaced supercells: 7 s on 4 vCPUs (Intel Xeon).", "r²SCAN+rVV10 single point, 143 runs (spin-polarised): from 11 s (99 atoms, 6 k-points) to 86 s (165 atoms, 12 k-points) on 16 vCPUs, summing to 80 min.", "r²SCAN+rVV10 single point, 3 runs (6 k-points, spin-polarised): from 1.8 min (99 atoms) to 4.4 min (165 atoms) on 16 vCPUs (AMD EPYC), summing to 8.9 min.", "PBEsol+U single point, 2 runs (33 atoms, 32 k-points, spin-polarised): 10 to 16 s each on 16 vCPUs (AMD EPYC).", "PBEsol+U search for the lowest filling of the orbitals (33 atoms, 8 k-points, spin-polarised, light settings): 13 s on 4 vCPUs (AMD EPYC).", "PBEsol+U relaxation, 3 runs (33 atoms, spin-polarised): from 14 s (24 k-points, 2 steps) to 51 s (32 k-points, 17 steps) on 16 vCPUs (AMD EPYC), summing to 91 s.", "PBEsol+U single point with band energies, 3 runs (33 atoms, 120 k-points, spin-polarised): from 21 s (bands at 15 k-points) to 53 s (bands at 53 k-points) on 16 vCPUs, summing to 1.9 min.", "PBEsol+U DFPT permittivity and Born charges with their ground state (33 atoms, 48 k-points, further k-points of its own for the field's response, spin-polarised): 60 s on 16 vCPUs (AMD EPYC).", "phono3py and FourPhonon, phonon Boltzmann transport with three-phonon scattering and randomly sampled four-phonon processes, after a fit of force constants to given forces (33 atoms, 175 three-phonon q-points): 31 min on 32 vCPUs (AMD EPYC).", "Together these used 42 vCPU-hours."]}}